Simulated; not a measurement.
{"formula": "Ti5TaN6", "space_group": "C2/m", "property": "relaxed structure and formation energy", "method": {"name": "r²SCAN", "program": "dft", "known_error": "On compounds other than oxides and halides in our tests, it missed measured formation enthalpies by 0.06 eV per atom and volumes by 1.6% on average. Its competing phases and elements may have used one too. Put on one zero, their energies agreed within 0.13 meV per atom in nine of ten, but about one magnetic run in fifty ended in another state."}, "notes": ["A learned potential took the relaxation's first steps, and DFT finished it. No distortion of lower symmetry was looked for, except any that an order of spins or orbitals brings, so the crystal may be unstable against one.", "The values with spin–orbit coupling rest on a further run, with no atom moved. All the others leave it out.", "The hull is built from a list of measured and predicted phases of these elements, in the same method. Most of those were relaxed by a learned potential and then loosely by DFT, which in a few left the potential's cell as it was.", "In our tests the cohesive energies of 22 transition metals missed by 0.4 eV per atom on average, and a compound carries its elements' errors in proportion.", "The states at the Fermi level are averaged over about 0.1 eV.", "A label such as Ti1 counts that element's sites, in the structure's order.", "The formation energy is relative to ω-Ti (lower in r²SCAN than its usual form), bcc Ta and N₂ molecules.", "Our list of phases has no other structure of this formula, so none was compared."], "values": {"formation_energy_eV_per_atom": -1.806, "energy_above_hull_meV_per_atom": 39, "cohesive_energy_eV_per_atom": 6.82, "band_gap_eV": 0.0, "states_at_fermi_level_per_eV_per_atom": 0.43, "unenhanced_sommerfeld_coefficient_mJ_per_K2_per_mol_of_atoms": 1.01, "density_g_per_cm3": 7.2, "volume_Å3_per_atom": 9.69, "magnetic_order": "none", "formation_energy_with_spin_orbit_eV_per_atom": -1.805, "band_gap_with_spin_orbit_eV": 0.0, "states_at_fermi_level_with_spin_orbit_per_eV_per_atom": 0.43, "dimensions_of_bonding": 3, "is_polar": false, "nearest_neighbours_Å": {"Ti–N": 2.1, "Ta–N": 2.15}, "neighbours": {"Ti1": "6 N (2 at 2.11 and 4 at 2.14 Å), 10 Ti (2 at 2.99, 4 at 3.01 and 4 at 3.03 Å) and 2 Ta at 3.02 Å [TiN₆ octahedron]", "Ti2": "6 N (2 at 2.10, 2 at 2.13 and 2 at 2.15 Å), 10 Ti at 2.99 to 3.06 Å and 2 Ta at 3.03 Å [TiN₆ octahedron]", "Ti3": "6 N at 2.13 Å, 9 Ti (5 at 3.01 and 4 at 3.02 Å) and 3 Ta (2 at 3.01 and 1 at 3.02 Å) [TiN₆ octahedron]", "Ta": "6 N at 2.15 Å and 12 Ti (4 at 3.01, 4 at 3.02 and 4 at 3.03 Å) [TaN₆ octahedron]", "N1": "5 Ti (1 at 2.11, 2 at 2.13 and 2 at 2.15 Å) and 1 Ta at 2.15 Å", "N2": "5 Ti (1 at 2.10, 3 at 2.13 and 1 at 2.14 Å) and 1 Ta at 2.15 Å"}, "lowest_mixture_of_other_formulas": [{"formula": "TiN", "space_group": "Fm-3m", "share_of_atoms": 0.833, "formation_energy_eV_per_atom": -1.943, "structure_is_from": "the Materials Project"}, {"formula": "TaN", "space_group": "P-62m", "share_of_atoms": 0.167, "formation_energy_eV_per_atom": -1.359, "structure_is_from": "the Materials Project"}], "energy_above_that_mixture_meV_per_atom": 39}, "structure": {"cell": {"a": 5.222, "b": 9.048, "c": 5.221, "beta": 109.46}, "sites": [["Ti", "2a", 0, 0, 0], ["Ti", "4g", 0, 0.3307, 0], ["Ti", "4h", 0, 0.1662, 0.5], ["Ta", "2d", 0, 0.5, 0.5], ["N", "4i", 0.2485, 0, 0.753], ["N", "8j", 0.2484, 0.1679, 0.2492]], "relaxed_in": "r²SCAN", "before_relaxation": {"source": "a calculated one from the Alexandria database", "space_group": "C2/m", "cell": {"a": 5.244, "b": 9.098, "c": 5.251, "beta": 109.58}, "sites": [["Ti", "2a", 0, 0, 0], ["Ti", "4g", 0, 0.3305, 0], ["Ti", "4h", 0, 0.1662, 0.5], ["Ta", "2d", 0, 0.5, 0.5], ["N", "4i", 0.2485, 0, 0.7531], ["N", "8j", 0.2483, 0.1679, 0.2489]]}}, "notes_on_the_results": {"notes": ["The relaxed crystal is itself among the listed phases, one from Alexandria.", "No lower state came from starting with parallel spins."]}, "run_times": {"relaxation_and_ground_state": ["The learned potential PET-MAD, first guess at the structure, which DFT may not use (12 atoms): 13 s on 4 vCPUs (AMD EPYC).", "r²SCAN single point, 5 runs (12 atoms): from 9 s to 20 s (both of those: 288 k-points, spin-polarised, light settings) on 4 vCPUs, summing to 76 s.", "r²SCAN relaxation (12 atoms, 288 k-points, 6 steps): 39 s on 4 vCPUs (Intel Xeon Platinum 8488C).", "r²SCAN single point with band energies (12 atoms, 448 k-points, bands at 583 k-points): 22 s on 4 vCPUs (AMD EPYC 9R45).", "r²SCAN single point with density of states (12 atoms, 180 k-points, 1,440-point k-mesh for the density of states): 13 s on 4 vCPUs (AMD EPYC 9R45).", "r²SCAN+SOC single point with density of states (12 atoms, 180 k-points, 1,440-point k-mesh for the density of states): 34 s on 16 vCPUs (AMD EPYC).", "Together these used 20 vCPU-minutes."]}}